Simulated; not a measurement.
{"formula": "Zr4CuAu", "space_group": "P4/mmm", "property": "plasma frequency and Fermi velocity", "method": {"name": "r²SCAN", "program": "The DFT code and BoltzTraP2 26.3.1", "known_error": "In our tests on 28 metals, its plasma frequencies missed the measured ones by 13% in the median and were mostly too high, most of all in the magnets Fe and FeSn, at 1.7 and 2.6 times the measured."}, "notes": ["BoltzTraP2 interpolated the bands from 2610 irreducible k-points. The sums over the Fermi surface are at 300 K, without spin–orbit coupling. The plasma frequency is Drude's, unscreened. All electrons are taken to have one mean free path λ, which isn't calculated. Correlations that make electrons heavier are left out."], "values": {"plasma_frequency_eV": 3.28, "rms_fermi_velocity_1e5_m_per_s": 3.73, "resistivity_times_mean_free_path_1e-16_ohm_m2": 18.9, "lowest_plasma_frequency_eV": 2.94, "highest_plasma_frequency_eV": 3.43, "resistivity_times_mean_free_path_along_best_axis_1e-16_ohm_m2": 16.5, "resistivity_times_mean_free_path_along_worst_axis_1e-16_ohm_m2": 26.7}, "structure": {"cell": {"a": 3.258, "c": 11.437}, "sites": [["Zr", "2g", 0, 0, 0.3343], ["Zr", "2h", 0.5, 0.5, 0.1477], ["Cu", "1a", 0, 0, 0], ["Au", "1d", 0.5, 0.5, 0.5]], "relaxed_in": "r²SCAN", "starting_structure": "a calculated one from the Open Quantum Materials Database"}, "ground_state": {"method": "r²SCAN", "program": "dft", "energy_above_hull_meV_per_atom": 17, "magnetic_order": "none"}, "notes_on_the_results": {"notes": ["The plasma frequency is 3.43 eV in the ab plane and 2.94 along c, with a root mean square of 3.28. On their own k-mesh, these sums have 0.60 states per eV and atom at the Fermi level.", "The resistivity times λ is 16.5 × 10⁻¹⁶ Ω m² in the ab plane and 26.7 along c, with a harmonic mean of 18.9."]}, "run_times": {"this_property": ["r²SCAN single point with band energies, 2 runs (6 atoms, 392 k-points): 12 s (bands at 72 k-points) and 23 s (bands at 164 k-points) on 4 vCPUs (AMD EPYC).", "r²SCAN single point with band energies, 8 runs (6 atoms, 392 k-points): from 8 s (bands at 424 k-points) to 15 s (bands at 1,305 k-points) on 16 vCPUs (AMD EPYC), summing to 95 s.", "BoltzTraP2, band interpolation and Boltzmann transport, 5 runs (6 atoms, 6 bands): from 5 s (72 irreducible k-points) to 66 s (2,610 irreducible k-points) on 4 vCPUs (AMD EPYC), summing to 94 s.", "Together these used 34 vCPU-minutes."]}}